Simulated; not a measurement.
{"formula": "AgMgCr2O8", "space_group": "C2/m", "property": "magnetic ground state among collinear orders", "method": {"name": "r²SCAN", "program": "dft", "known_error": "On insulators without a U in our tests, it told rightly whether a magnet has a net moment or is an antiferromagnet in 124 of 135, missed measured ordered moments by 0.4 μB on average, and gave an order to 9 of 22 that really have none. Its competing phases and elements may have used any of our builds. Put on one zero, their energies agreed within 0.13 meV per atom in nine of ten, but about one magnetic run in fifty ended in another state."}, "notes": ["The moments are spins alone, and a site's is that within a sphere whose radius is about 0.4 of its atom's shortest bond.", "A label such as O2 counts that element's sites, in the structure's order."], "caution": "Some of these results are doubtful; see the notes after them.", "values": {"magnetic_order": "antiferromagnetic", "kind_of_order_is_decided_in_this_method": true, "net_moment_μB_per_formula_unit": 0.0, "site_moments_μB": {"Ag": [0.43, -0.43], "O2": [0.05, -0.05], "O3": [0.08, -0.08]}, "list_of_orders_from_another_structure_or_filling": [{"order": "the ground state's order (spins opposed in all of the Ag–Ag pairs at 5.20 Å and all at 6.39 Å)", "energy_meV_per_magnetic_atom": -10.3}, {"order": "spins opposed in none of the Ag–Ag pairs at 5.20 Å and all at 6.39 Å", "energy_meV_per_magnetic_atom": -8.5}, {"order": "spins opposed in all of the Ag–Ag pairs at 5.20 Å and none at 6.39 Å", "energy_meV_per_magnetic_atom": -1.5}, {"order": "parallel spins", "energy_meV_per_magnetic_atom": 0}]}, "structure": {"cell": {"a": 8.795, "b": 5.545, "c": 6.385, "beta": 92.53}, "sites": [["Ag", "2a", 0, 0, 0], ["Mg", "2c", 0, 0, 0.5], ["Cr", "4i", 0.3612, 0, 0.7549], ["O", "4i", 0.2327, 0, 0.5672], ["O", "4i", 0.2823, 0, 0.9737], ["O", "8j", 0.03, 0.2486, 0.2605]], "relaxed_in": "r²SCAN", "starting_structure": "a calculated one from the Alexandria database"}, "ground_state": {"method": "r²SCAN", "program": "dft", "energy_above_hull_meV_per_atom": 24}, "notes_on_the_results": {"notes": ["By their coarse meshes of k-points, the list's energies can be several meV off.", "The runs in the list of orders had another structure, spin state or filling of the orbitals than the ground state, so their energies don't measure the coupling of its spins.", "The crystal's relaxation began in space group P-3m1 with 12 atoms in the primitive cell, and didn't keep that symmetry.", "Spins are opposed in all of the Ag–Ag pairs at 5.20 Å and in none at 5.54 Å.", "This is the lowest state found from 28 collinear starts. The list's distances and energies, per Ag, are from rougher runs with fewer k-points, on one structure close to the final one. With the two compared states relaxed and with the full k-points, this state lies 10.3 meV per Ag below parallel spins. The list leaves out further states, from +3.0 up.", "The starting structure's symmetry leaves electrons in a partly filled degenerate level, so strains that split it were tried too, and led to this state.", "Parallel spins gain 791 meV per Ag on leaving the crystal's symmetry, under which the electrons share a degenerate level's orbitals equally. That comes from filling some of those orbitals rather than others, together with the distortion, and mostly from the filling if the atoms hardly move. The comparison of the orders allows for it.", "Without a U, the gap in r²SCAN of a compound with moments on an open d shell can be several times too narrow."]}}